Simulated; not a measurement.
{"formula": "Pt2CuIn", "space_group": "P4/mmm", "property": "Seebeck coefficient against doping and temperature", "of": {"carriers": "electrons"}, "method": {"name": "Boltzmann equation at a constant relaxation time, on r²SCAN's bands with spin–orbit coupling", "program": "The DFT code and BoltzTraP2 26.3.1", "known_error": "In our tests on six undoped semimetals at 300 K, it had the wrong sign in four, and missed the measured coefficients by 9 to 177 μV/K. In later tests with the DFT code on ScAs and WSi₂, whose bands overlap by over 1 eV, it had the right signs, and missed their small coefficients by up to 7 μV/K. Our only test on a doped crystal whose bands overlap by over 0.1 eV in r²SCAN was Cu₃SbSe₄, which is really a semiconductor, and there it missed measured coefficients by up to 340 μV/K."}, "notes": ["Each mass is that of one parabolic band with as many electrons and the same conductivity or Seebeck coefficient. Those are of the electrons alone, and count the undoped crystal's own among them.", "The values without an axis are for grains of all orientations side by side.", "While one sign of carrier conducts, the coefficient depends on how the relaxation time changes with energy, and not on its length. The second set of values has scattering in proportion to the density of states, which in doped crystals missed measurements by more, nearly always falling short, and sometimes had the wrong sign. Among undoped semimetals it had the measured sign in CoSi, NbP, NbAs, TaAs and ScAs, but on r²SCAN's bands not in Fe₂VAl.", "Doping only moves the Fermi level in the static crystal's bands, which is crude at 10²¹ per cm³. Phonon drag and polarons are left out, and whether the crystal can be so doped or so heated isn't calculated.", "The remaining notes are on the crystal's structure and ground state.", "A real form can lie above another if it is made at high pressure or temperature. DFT can also misrank two forms, as r²SCAN puts rutile above anatase, and hcp Co above bcc."], "caution": "Some of these results are doubtful; see the notes after them.", "values": {"net_doping_per_cm3": [1e+18, 1e+19, 1e+20, 1e+21], "seebeck_coefficient_microvolt_per_K": {"300 K": [1, 1, 1, 0], "600 K": [1, 1, 1, 1], "900 K": [1, 1, 1, 0]}, "seebeck_coefficient_with_scattering_by_density_of_states_microvolt_per_K": {"300 K": [1, 1, 1, 1], "600 K": [1, 1, 1, 0], "900 K": [-2, -2, -2, -4]}, "seebeck_coefficient_by_axis_microvolt_per_K": {"a": {"300 K": [2, 2, 2, 2], "600 K": [5, 5, 5, 4], "900 K": [7, 7, 7, 5]}, "c": {"300 K": [-1, -1, -1, -1], "600 K": [-3, -3, -3, -3], "900 K": [-5, -5, -5, -5]}}, "conductivity_over_relaxation_time_1e18_per_ohm_m_s": {"300 K": [490, 490, 490, 490], "600 K": [490, 490, 490, 490], "900 K": [490, 490, 490, 490]}, "conductivity_over_relaxation_time_by_axis_1e18_per_ohm_m_s": {"a": {"300 K": [380, 380, 380, 370], "600 K": [380, 380, 380, 380], "900 K": [390, 390, 380, 380]}, "c": {"300 K": [700, 700, 710, 710], "600 K": [700, 700, 700, 710], "900 K": [700, 700, 700, 710]}}, "undoped_seebeck_coefficient_microvolt_per_K": {"300 K": 1, "600 K": 1, "900 K": 1}, "undoped_seebeck_coefficient_with_scattering_by_density_of_states_microvolt_per_K": {"300 K": 1, "600 K": 1, "900 K": -2}, "undoped_seebeck_coefficient_by_axis_microvolt_per_K": {"a": {"300 K": 2, "600 K": 5, "900 K": 7}, "c": {"300 K": -1, "600 K": -3, "900 K": -5}}, "undoped_conductivity_over_relaxation_time_1e18_per_ohm_m_s": {"300 K": 490, "600 K": 490, "900 K": 490}, "undoped_conductivity_over_relaxation_time_by_axis_1e18_per_ohm_m_s": {"a": {"300 K": 380, "600 K": 380, "900 K": 390}, "c": {"300 K": 700, "600 K": 700, "900 K": 700}}, "undoped_carriers_of_each_sign_per_cm3": {"300 K": 2.4e+21, "600 K": 2.5e+21, "900 K": 2.6e+21}, "fermi_level_above_the_conduction_band_bottom_eV": {"300 K": [0.68, 0.68, 0.69, 0.74], "600 K": [0.68, 0.68, 0.69, 0.74], "900 K": [0.68, 0.68, 0.69, 0.74]}, "conductivity_mass_in_electron_masses": {"300 K": [0.39, 0.39, 0.39, 0.39], "600 K": [0.39, 0.39, 0.39, 0.39], "900 K": [0.39, 0.39, 0.39, 0.39]}, "seebeck_mass_in_electron_masses": {"300 K": [1.3, 1.3, 1.3, 1.4], "600 K": [1.4, 1.4, 1.4, 1.4], "900 K": [1.4, 1.4, 1.4, 1.5]}, "overlap_of_these_bands_eV": 1.17}, "structure": {"cell": {"a": 4.042, "c": 3.774}, "sites": [["Pt", "2e", 0, 0.5, 0.5], ["Cu", "1a", 0, 0, 0], ["In", "1c", 0.5, 0.5, 0]], "relaxed_in": "r²SCAN", "starting_structure": "a calculated one from the Materials Project"}, "ground_state": {"method": "r²SCAN", "program": "dft", "energy_above_hull_meV_per_atom": 9, "magnetic_order": "none"}, "notes_on_the_results": {"notes": ["The undoped crystal's own electrons and holes change the coefficient by 10 μV/K or more up to 10²¹ per cm³ at 300 K, up to 10²¹ at 600 K and up to 10²¹ at 900 K, and the second set's often at heavier doping and lower temperature too. Those values, of which some even have their sign reversed, hang on the overlap, and on giving electrons and holes the same relaxation time.", "The bands have an overlap of 1.17 eV, against an overlap of 1.29 eV without spin–orbit coupling. A narrow gap or an overlap can change much with the method, and these results with it.", "Within 0.3 eV of their bottom, the conduction bands have minima at A (one valley) and at A (one valley, 0.18 eV higher). Valleys with a barrier of under 15 meV between them count as one.", "BoltzTraP2 interpolated the bands from 848 k-points that symmetry leaves distinct, and misses further points in and around the overlap by about 5 meV.", "If the real crystal has a gap, even HSE06 may leave it too narrow or closed, since the structure was relaxed without one, which can move the bonds that set it.", "The undoped values hang on the overlap, and the coefficient above all on the assumption that electrons and holes have the same relaxation time. At 900 K the two sets disagree even in its sign, so the bands alone don't settle it.", "No doping that was calculated gives the coefficient the carriers' own sign, so they have no power factor.", "The remaining notes are on the crystal's structure and ground state.", "The crystal lies 9 meV per atom above another structure of this formula, one from OQMD in space group I4/mmm."]}, "run_times": {"this_property": ["r²SCAN+SOC single point with band energies, 4 runs (4 atoms, 784 k-points): from 12 s (bands at 70 k-points) to 19 s (bands at 270 k-points) on 16 vCPUs (AMD EPYC), summing to 61 s.", "BoltzTraP2, band interpolation and Boltzmann transport (4 atoms, 9 bands, 848 irreducible k-points): 49 s on 4 vCPUs (Intel Xeon).", "BoltzTraP2, band interpolation and search for valleys (4 atoms, 9 bands, 848 irreducible k-points): 41 s on 4 vCPUs (Intel Xeon).", "Together these used 22 vCPU-minutes."]}}